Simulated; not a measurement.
{"formula": "ZnMnSn2O6", "space_group": "R3", "property": "electronic permittivity and Born charges", "method": {"name": "HSE06 perturbation theory, with the ions held, on the structure from r²SCAN+U (U = 1.7 eV on Mn), in its magnetic order and averaged over that order's domains", "program": "dft", "known_error": "In our tests of HSE06 on 15 magnetic insulators, beside four in which it gave no value or didn't finish, the electronic permittivity was typically 6% from the measured one, and no crystal's mean error was much over 10%, except in two compounds of Eu, whose values were 20 and 51% too high."}, "notes": ["The indices and the reflectance, at normal incidence, hold well below the gap and above the vibrations, and the polarisability is by Clausius and Mossotti's relation. A single permittivity is a mean over directions, and the single index and the reflectance follow from the mean electronic permittivity. The principal indices are listed lowest first, and the birefringence is their spread.", "Tensors have x along a and y in the plane of a and b, and a Born tensor is that of the atom at its site's listed position, with a row for each direction of the field. An element's sites are numbered in the structure's order.", "The structure's stability wasn't tested in HSE06.", "The values leave out spin–orbit coupling.", "The remaining notes are on the crystal's structure and ground state.", "In our tests on oxides of divalent Mn or Ni, the gap in r²SCAN with a U was mostly too narrow, by up to 1.8 eV.", "r²SCAN+U can choose the wrong magnetic order, or give one to a crystal that really has none."], "caution": "Some of these results are doubtful; see the notes after them.", "structure": {"cell": {"a": 5.34, "c": 14.278}, "sites": [["Zn", "3a", 0, 0, 0], ["Mn", "3a", 0, 0, 0.2718], ["Sn", "3a", 0, 0, 0.4848], ["Sn", "3a", 0, 0, 0.786], ["O", "9b", 0.0058, 0.6978, 0.3885], ["O", "9b", 0.0453, 0.3595, 0.5493]], "relaxed_in": "r²SCAN+U (U = 1.7 eV on Mn)", "starting_structure": "a calculated one, made by putting other elements into a structure from the Materials Project or the Crystallography Open Database and relaxing it with the learned potential PET-OMat"}, "values": {"electronic_permittivity": 4.0, "refractive_index": 2.0, "principal_refractive_indices": [1.952, 2.022, 2.022], "birefringence": 0.07, "reflectance_below_the_gap": 0.111, "electronic_polarisability_Å3_per_formula_unit": 14.0, "electronic_permittivity_tensor": [[4.09, 0, 0], [0, 4.09, 0], [0, 0, 3.81]], "born_charges_e": [{"site": "Zn", "mean": 2.51, "tensor": [[2.45, -0.04, 0], [0.04, 2.45, 0], [0, 0, 2.64]]}, {"site": "Mn", "mean": 2.48, "tensor": [[2.46, -0.03, 0], [0.03, 2.46, 0], [0, 0, 2.52]]}, {"site": "Sn1", "mean": 3.97, "tensor": [[4.2, 0.03, 0], [-0.03, 4.2, 0], [0, 0, 3.51]]}, {"site": "Sn2", "mean": 3.98, "tensor": [[4.23, 0.01, 0], [-0.01, 4.23, 0], [0, 0, 3.49]]}, {"site": "O1", "mean": -2.16, "tensor": [[-2.29, 0.2, -0.27], [0.18, -2.18, -0.26], [-0.39, -0.29, -2.03]]}, {"site": "O2", "mean": -2.15, "tensor": [[-2.01, -0.04, 0.33], [-0.04, -2.42, -0.11], [0.44, -0.2, -2.03]]}]}, "ground_state": {"method": "r²SCAN+U", "program": "dft", "energy_above_hull_meV_per_atom": 33, "magnetic_order": "antiferromagnetic"}, "notes_on_the_results": {"notes": ["Where the gap without exact exchange is narrow or closed, as it is here, HSE06's electronic permittivity can be far off."]}, "run_times": {"this_property": ["HSE06 single point (20 atoms, 36 k-points, spin-polarised): 56 s on 16 vCPUs (AMD EPYC).", "HSE06 DFPT permittivity and Born charges with their ground state (20 atoms, 36 k-points, further k-points of its own for the field's response, spin-polarised): 7.6 min on 32 vCPUs (AMD EPYC).", "Together these used 4.3 vCPU-hours."]}}